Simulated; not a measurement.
{"property": "capture of carriers at a defect's level", "host": "monoclinic HfO₂", "formula": "HfO2", "space_group": "P2_1/c", "defect": "Sn on a site of Hf next to an interstitial N", "symbol": "Sn_Hf–N_i", "level": "(+2/+1)", "series": ["Capture at the levels of Sn_Hf–N_i in monoclinic HfO₂", "Capture at the (+2/+1) level of Sn_Hf in monoclinic HfO₂, alone and with a neighbouring defect", "Capture at the (+2/+1) level of N_i in monoclinic HfO₂, alone and with a neighbouring defect"], "method": "Every value is calculated by DFT, and not measured, in our plane-wave PAW DFT code. Each is under its method's name: the screened hybrid HSE06; DD-r²SCAN, which is r²SCAN with a share of 1/ε∞ = 0.22 of unscreened exact exchange; the middle-range hybrid HISS; or plain r²SCAN, whose gap is too narrow. The cell has 144 sites, on r²SCAN's lattice, with one mean-value k-point and smooth cutoffs centred on 510 eV (HSE06 and HISS) and 540 eV (DD-r²SCAN and r²SCAN). Each charge's start came from a search of many sites, shapes and spins in r²SCAN and HSE06, on an earlier build. HSE06 relaxed those starts. To find two states that a downhill path joins, one charge's structure is then given the other charge and relaxed. Each method relaxed both states at those spins, and followed each along the line through the minima, with closed shells kept unpolarised. Lower electronic states were searched for at both minima's structures, and not at the other points. The points take a looser SCF tolerance than the default, which moved a test's energy by under 0.2 meV. Where the carrier leaves its orbital on the defect, the difference of the two curves is extended as a straight line. Levels have Kumagai and Oba's correction (Phys. Rev. B 89, 195205), and count from that method's own band edges. The ions beyond the cell are added, as a second vibration that a point charge displaces, to the relaxation energies, Huang–Rhys factors, light, barriers and cross-sections. Cross-sections follow Alkauskas, Yan and Van de Walle (Phys. Rev. B 90, 075202), on each method's anharmonic curves. All take HSE06's electron–phonon coupling with the bands within 26 meV of the edge, uncorrected for the cell's charge, and a point charge's Sommerfeld factor at HSE06's harmonic mean mass. That analysis is by our own code. There is no spin–orbit coupling, dispersion term, vibrational entropy or narrowing of the gap by vibrations.", "lab_check": {"result": "This kind missed most of the marks that were set before it was compared with measurements. Only its levels passed. The figures are HSE06's, mostly for Si, Ge and GaN, and no gate oxide or silicon nitride was checked.", "levels": "Passed in HSE06 and DD-r²SCAN, and missed in the other two. 55 of 57 were found, and missed by 0.13 eV on average (10% of the gap), and by up to 0.67. DD-r²SCAN's missed by 0.13, HISS's by 0.18 and r²SCAN's by 0.28. Differences within a host missed by 0.14 eV, which is 90% of their mean size, though those over 0.2 eV had the right sign in 93% of pairs. The only three in oxides (Ga₂O₃ and ZnO) were all about 0.4 eV too shallow (34 to 71% of their depth). HSE06's gaps of GaN and AlN are 8% too narrow, and the other hybrids' 5 to 16% too wide. Oxides' gaps may be further off.", "relaxation_energies": "Missed. 20 were too large by 0.17 eV on average (53% of the measured mean), as an offset and not a factor, and the other hybrids' were larger still. In GaN about 0.07 eV of that comes from how the measured ones are defined. Changes within a host were good to 28%, and those over 0.1 eV had the right sign in 96% of pairs. Ten phonon energies were 37% too low, largely as they leave out the ions beyond the cell.", "light": "Missed. All 16 energies were too low, by 0.45 eV on average (17%; DD-r²SCAN's missed by 12% and HISS's by 11%) and by up to 1.3 in ZnO, though changes over 0.2 eV within a host all had the right sign. Ten widths in GaN were within 11% on average, but their order was unreliable.", "cross_sections": "Missed badly. 30 of 44 got a value. The 16 that release under three times their relaxation energy were off by a median factor of 10, and by up to 10⁵. The other 14 were off by a median factor of about 6,000, and by up to 10¹⁰ or more, nearly all too low, as were all 7 at attractive centres.", "barriers": "Missed. The cross-sections' own had a value for only 11, which missed by 0.02 eV on average, or as much as their size. Of the 16 classical barriers on the curves, 8 were under 0.1 eV, and the rest were 0.12 to 2.3 eV. So a high barrier or a small cross-section here doesn't show that the real capture is slow."}, "known_error": "A random sample, of 69 levels of 25 defects, was repeated in HSE06 in a cell about twice as large, at one k-point. In gaps over 2 eV the levels moved by 0.3% of the gap on average, the relaxation energies by 1.5% of their mean and the barriers by 5% of theirs. In narrower gaps those were 1.3%, 7% and 27%, the last mostly in a few cases. Cross-sections typically moved under twofold, but at worst by over 10⁵ (in Ge). By the later, fuller set of those repeats, about one in nine distances between the minima, and one in seven Huang–Rhys factors, moved by 10% or more. Searching 26 crossings in all coordinates changed their barriers by about 20% of their mean, and lowered 5 by over 0.1 eV. In a small cell, VASP's HSE06 repeated 172 sums of the two relaxation energies to 0.3% of their mean in the wider gaps, and to 0.5% in the narrower. In one more it ended in another electronic state, and was 55% higher. A barrier that rests on an extended curve is rough. Searching 61 defects again, with three times the random moves, found a lower state at 7 of their 183 stable charges (4%).", "definitions": "Q is the mass-weighted distance along the straight line from the higher charge's minimum (x = 0) to the lower's (x = 1). A charge's relaxation energy is its energy at the other's structure above its own minimum. Its phonon energy is from the cell's curvature along Q about that minimum, and its Huang–Rhys factor counts the phonons in its relaxation. A barrier on the curves is the least classical energy at which the two states meet, with the carrier at its band's edge. Tunnelling or a crossing off the line can make a real activation energy far lower, and a repulsive centre's field adds to it. Marcus's is (released − λ)²/4λ, for the mean relaxation energy λ, where the two are within twofold. A capture is inverted if it releases more than the final charge's relaxation energy. Light's energies are vertical ones, between the level and that band's edge. They're given where they lie in the gap and both charges keep the carrier on the defect, and don't show that it glows. A width is at half height, for a Gaussian. It takes one vibration along the line for all those in the cell, and so is narrower than they would give wherever soft and stiff ones both take part. A cross-section is for direct capture by many phonons alone, into one final structure, and is the coefficient over √(3kT/m), with the density-of-states mass. It leaves out capture through excited or hydrogen-like states, other vibrations, Auger capture and light, so a real one can be far larger. The carrier is taken to be in its band, though many oxides trap holes by themselves. A host's atom between the sites, with an empty site beside it, has sometimes just swung aside by about 1 Å, with its bonds whole. A small v is a vacancy.", "notes_with_values_in_HSE06_unless_they_name_another_method": ["In this host HSE06 traps a hole with no defect, about 0.11 eV from its band's edge. So a defect binds one only by as much as its level is deeper than that.", "Some of these results are doubtful; see the notes after them."], "band_gap_eV": {"HSE06": 5.72, "DD-r²SCAN": 6.58, "HISS": 6.58, "r²SCAN": 4.59}, "level_above_valence_band_eV": {"HSE06": 2.05, "DD-r²SCAN": 2.53, "HISS": 2.68, "r²SCAN": 1.22}, "distance_between_the_minima_u½Å": {"HSE06": 3.59, "DD-r²SCAN": 3.56, "HISS": 3.63, "r²SCAN": 3.5}, "longest_move_of_an_atom_Å": {"HSE06": 0.43, "DD-r²SCAN": 0.43, "HISS": 0.43, "r²SCAN": 0.43}, "part_of_each_relaxation_energy_from_ions_beyond_the_cell_eV": 0.28, "states": [{"charge": 2, "net_spin_μB": 1, "structure_in_HSE06": "One N lies between the sites, with 2 O at 1.33 to 1.36 Å and 4 Hf at 2.38 to 2.93 Å. One Sn lies on a 7-fold site of Hf, with 7 O at 2.02 to 2.51 Å. Those two atoms are 3.29 Å apart.", "relaxation_is_a_rough_one_from_an_extended_curve_in": "r²SCAN", "relaxation_energy_eV": {"HSE06": 1.86, "DD-r²SCAN": 1.96, "HISS": 2.05, "r²SCAN": 1.72}, "phonon_energy_meV": {"HSE06": 31, "DD-r²SCAN": 32, "HISS": 32, "r²SCAN": 30}, "Huang_Rhys_factor": {"HSE06": 55.0, "DD-r²SCAN": 56.0, "HISS": 58.0, "r²SCAN": 51.0}}, {"charge": 1, "net_spin_μB": 0, "structure_in_HSE06": "One N lies between the sites, with 2 O at 1.44 to 1.47 Å and 2 Hf at 2.15 to 2.43 Å. One Sn lies on a 7-fold site of Hf, with 7 O at 2.03 to 2.35 Å. Those two atoms are 3.46 Å apart.", "relaxation_energy_eV": {"HSE06": 2.0, "DD-r²SCAN": 2.08, "HISS": 2.11, "r²SCAN": 1.91}, "phonon_energy_meV": {"HSE06": 49, "DD-r²SCAN": 49, "HISS": 50, "r²SCAN": 47}, "Huang_Rhys_factor": {"HSE06": 39.0, "DD-r²SCAN": 40.0, "HISS": 40.0, "r²SCAN": 38.0}}], "electron_capture": {"reaction": "Sn_Hf–N_i(+2) + e⁻ → Sn_Hf–N_i(+1)", "centre": "attractive", "energy_released_eV": {"HSE06": 3.67, "DD-r²SCAN": 4.05, "HISS": 3.89, "r²SCAN": 3.37}, "barrier_on_the_curves_eV": {"HSE06": "not found, as the level stops moving", "DD-r²SCAN": "not found, as the level stops moving", "HISS": "not found, as the level stops moving", "r²SCAN": "not found, as the level stops moving"}, "Marcus's_barrier_eV": {"HSE06": 0.39, "DD-r²SCAN": 0.51, "HISS": 0.39, "r²SCAN": 0.33}, "emitted_light_eV": {"HSE06": 1.66, "DD-r²SCAN": 1.98, "HISS": 1.79, "r²SCAN": 1.46}, "its_width_at_0_K_eV": {"HSE06": 0.44, "DD-r²SCAN": 0.45, "HISS": 0.44, "r²SCAN": 0.45}, "absorbed_light_that_frees_the_carrier_eV": {"HSE06": 5.52, "DD-r²SCAN": 6.01, "HISS": 5.95}, "no_cross_section": "The curves give none."}, "hole_capture": {"reaction": "Sn_Hf–N_i(+1) + h⁺ → Sn_Hf–N_i(+2)", "centre": "repulsive", "energy_released_eV": {"HSE06": 2.05, "DD-r²SCAN": 2.53, "HISS": 2.68, "r²SCAN": 1.22}, "barrier_rests_on_an_extended_curve_in": "HSE06, DD-r²SCAN and r²SCAN", "barrier_on_the_curves_eV": {"HSE06": 0.01, "DD-r²SCAN": 0.07, "HISS": 0.08, "r²SCAN": 0.05}, "Marcus's_barrier_eV": {"HSE06": 0.0, "DD-r²SCAN": 0.03, "HISS": 0.04, "r²SCAN": 0.05}, "emitted_light_eV": {"HSE06": 0.2, "DD-r²SCAN": 0.57, "HISS": 0.63}, "absorbed_light_that_frees_the_carrier_eV": {"HSE06": 4.06, "DD-r²SCAN": 4.6, "HISS": 4.79, "r²SCAN": 3.13}, "direct_multiphonon_cross_section_at_300_K_cm²": {"HSE06": 6.3e-17, "DD-r²SCAN": 1.5e-17, "HISS": 1.2e-17, "r²SCAN": 1.4e-17}, "its_range_among_the_hybrids_in_decades": 0.7, "in_HSE06": {"coupling_eV_per_u½Å": 0.035, "coupling_taken_at": "Sn_Hf–N_i(+2)", "Sommerfeld_factor_at_300_K": 0.0014, "coefficient_at_300_K_cm³_per_s": 4.2e-10, "cross_section_cm²": {"150 K": 9.1e-18, "450 K": 1.4e-16}, "its_activation_energy_near_300_K_eV": 0.06}}, "agreement_between_methods": {"the_level_lies": {"in the gap's lower half": "HSE06, DD-r²SCAN, HISS and r²SCAN"}, "the_electron's_capture_is": {"inverted": "HSE06, DD-r²SCAN, HISS and r²SCAN"}, "the_hole's_capture_is": {"inverted": "HSE06, DD-r²SCAN and HISS", "not inverted": "r²SCAN"}, "range_of_λ_among_the_hybrids_as_percent_of_its_mean": 7}, "atoms_in_HSE06": {"orbital_that_takes_the_carrier": "By Löwdin's projections at x = 0.5 and one k-point, which can make like atoms differ, it has 54% on N1 (mostly p), 13% on O1 (mostly p), 10% on O2 (mostly p) and 7% on Hf2 (mostly d), and 1% on the half of the atoms that is furthest from the defect.", "bonds_and_near_distances_that_change_most_Å_from_+2_to_+1": ["Hf2–N1 2.592 → 2.153", "Hf5–N1 3.234 → 2.965", "O1–Sn1 2.507 → 2.306", "Hf4–N1 2.934 → 3.129", "O1–N1 1.332 → 1.471", "Hf3–N1 2.898 → 3.032"], "columns": "atom | place at x = 0, in Å from the defect's middle | move to x = 1, in Å | moments at x = 0 and 1, in μB | Bader charges likewise", "nearest_atoms": ["N1 | 0.21 0.15 1.63 | 0.41 -0.01 0.15 | 0.58 0.00 | 0.21 -0.18", "Sn1 | -0.21 -0.15 -1.63 | 0.00 0.00 0.05 | 0.01 0.00 | 2.60 2.61", "O1 | 0.56 -0.72 0.69 | -0.11 0.04 -0.12 | 0.17 0.00 | -0.86 -0.97", "O2 | 0.85 1.33 1.37 | 0.00 0.17 -0.05 | 0.12 0.00 | -0.89 -0.96", "O3 | 0.93 -1.72 -2.20 | -0.03 -0.02 0.01 | 0.00 0.00 | -1.34 -1.35", "O4 | -0.86 1.21 -2.98 | 0.00 -0.02 0.01 | 0.00 0.00 | -1.37 -1.37", "O5 | 1.53 0.83 -1.18 | 0.01 -0.01 -0.04 | 0.00 0.00 | -1.34 -1.34", "O6 | -1.58 -1.35 -0.58 | -0.07 0.00 -0.04 | 0.01 0.00 | -1.38 -1.38", "O7 | -1.27 1.31 -0.38 | -0.04 0.01 -0.02 | 0.00 0.00 | -1.38 -1.39", "O8 | -1.37 -1.29 -3.23 | -0.01 -0.02 -0.02 | 0.00 0.00 | -1.39 -1.39", "Hf1 | -1.03 -0.23 3.62 | 0.06 0.02 -0.04 | 0.00 0.00 | 2.78 2.77", "O9 | -1.82 1.30 2.26 | 0.03 -0.02 -0.03 | 0.02 0.00 | -1.39 -1.40", "O10 | 0.02 -1.91 3.04 | 0.01 -0.01 -0.02 | 0.01 0.00 | -1.35 -1.34", "O11 | 0.64 0.91 3.99 | -0.03 0.09 0.06 | 0.01 0.00 | -1.34 -1.34", "Hf2 | 2.56 0.15 0.54 | -0.13 -0.04 0.08 | 0.01 0.00 | 2.74 2.70", "Hf3 | -0.72 -2.54 1.11 | 0.02 0.04 -0.03 | 0.01 0.00 | 2.77 2.77", "Hf4 | -0.79 2.85 1.03 | 0.01 -0.01 -0.01 | 0.01 0.00 | 2.75 2.76", "Hf5 | 1.84 2.39 3.30 | -0.01 0.00 -0.03 | 0.01 0.00 | 2.77 2.77"]}, "curves_in_HSE06": {"columns": "x | Q in u½Å | the cell's energy in eV above its own minimum, of Sn_Hf–N_i(+2) | of Sn_Hf–N_i(+1). Brackets mark a point that the curve leaves out, as one charge's electrons are changing their state there or before it, and a dash one that wasn't obtained.", "points": ["-1.05 | -3.78 | 2.606 | (4.125)", "-0.81 | -2.91 | 1.425 | 3.122", "-0.58 | -2.08 | 0.648 | 2.501", "-0.33 | -1.18 | 0.182 | 2.115", "0.00 | 0.00 | 0.000 | 1.720", "0.25 | 0.90 | 0.082 | 1.271", "0.50 | 1.79 | 0.335 | 0.703", "0.75 | 2.69 | 0.815 | 0.206", "1.00 | 3.59 | 1.575 | 0.000", "1.21 | 4.36 | (2.400) | 0.180", "1.39 | 4.97 | (2.903) | 0.613", "1.58 | 5.65 | – | 1.405", "1.77 | 6.37 | – | 2.597"]}, "host_crystal": {"primitive_cell_Å": ["5.1136 0.0000 -0.0068", "0.0000 5.1816 0.0000", "-0.8647 0.0000 5.2237"], "supercell_matrix": [[-1, 2, -1], [1, 2, 1], [2, -1, -1]], "nearest_image_Å": 12.4, "means_over_directions_in_r²SCAN": {"optical_permittivity": 4.55, "static_permittivity": 17.6, "mean_longitudinal_optical_phonon_meV": 83}, "masses_of_one_band_and_valley_in_HSE06": {"electron": {"density_of_states": 1.6, "harmonic_mean": 1.3}, "hole": {"density_of_states": 3.1, "harmonic_mean": 2.7}}}, "notes_on_the_results": {"notes_with_values_in_HSE06_unless_they_name_another_method": ["This Sn_Hf–N_i(+1) lies 0.05 eV above the lowest that was found at that charge. The level between the two charges' lowest states is at 2.01 eV from the valence band's edge.", "In HSE06, DD-r²SCAN, HISS and r²SCAN the level stops moving along the line before it reaches the conduction band. An excited state, which an extended curve may follow, or other motions could still take it there, so this doesn't show that electrons are captured slowly."]}, "run_times": ["HSE06 relaxation and search for lower electronic states in our DFT code, 3 runs (145 atoms): 31 to 37 s each on one H100.", "HSE06 in our DFT code: both charges' relaxations, the points of both curves, and the searches for lower electronic states (145 atoms): 230 s on one H100.", "HSE06 relaxation of the perfect supercell, and band edges in the primitive cell, in our DFT code (144 atoms): 19 s on one H200.", "HSE06 electron–phonon couplings with the band edges in our DFT code (145 atoms): 163 s on one H100.", "DD-r²SCAN in our DFT code: both charges' relaxations, the points of both curves, and the searches for lower electronic states (145 atoms): 277 s on one H100.", "DD-r²SCAN relaxation of the perfect supercell, and band edges in the primitive cell, in our DFT code (144 atoms): 17 s on one H200.", "HISS in our DFT code: both charges' relaxations, the points of both curves, and the searches for lower electronic states (145 atoms): 308 s on one H100.", "HISS relaxation of the perfect supercell, and band edges in the primitive cell, in our DFT code (144 atoms): 49 s on one H200.", "r²SCAN in our DFT code: both charges' relaxations, the points of both curves, and the searches for lower electronic states (145 atoms): 1,583 s on 32 vCPUs (AMD EPYC 9755).", "r²SCAN relaxation of the perfect supercell, and band edges in the primitive cell, in our DFT code (144 atoms): 20 s on 32 vCPUs (AMD EPYC)."]}